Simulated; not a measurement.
{"formula": "BaWO4", "space_group": "Cmcm", "property": "relaxed structure and formation energy", "method": {"name": "r²SCAN", "program": "dft", "known_error": "On oxides and halides in our tests, it missed measured formation enthalpies by 0.07 eV per atom and volumes by 1% on average. Its competing phases and elements may have used any of our builds. Put on one zero, their energies agreed within 0.13 meV per atom in nine of ten, but about one magnetic run in fifty ended in another state."}, "notes": ["The values with spin–orbit coupling rest on a further run, with no atom moved. All the others leave it out.", "The hull is built from a list of measured and predicted phases of these elements, in the same method. Most of those were relaxed by a learned potential and then loosely by DFT, which in a few left the potential's cell as it was.", "In our tests the cohesive energies of 22 transition metals missed by 0.4 eV per atom on average, and a compound carries its elements' errors in proportion.", "A label such as O1 counts that element's sites, in the structure's order.", "The formation energy is relative to bcc Ba, bcc W and O₂ molecules.", "The gap in r²SCAN is typically 20 to 30% too narrow, by our tests."], "values": {"formation_energy_eV_per_atom": -2.766, "energy_above_hull_meV_per_atom": 109, "cohesive_energy_eV_per_atom": 6.33, "band_gap_eV": 2.53, "gap_is_direct": false, "least_direct_gap_eV": 2.57, "density_g_per_cm3": 7.53, "volume_Å3_per_atom": 14.15, "magnetic_order": "none", "formation_energy_with_spin_orbit_eV_per_atom": -2.757, "band_gap_with_spin_orbit_eV": 2.47, "least_direct_gap_with_spin_orbit_eV": 2.51, "dimensions_of_bonding": 3, "is_polar": false, "nearest_neighbours_Å": {"W–O": 1.8, "Ba–O": 2.66}, "neighbours": {"Ba": "13 O at 2.66 to 3.20 Å", "W": "6 O (2 at 1.80, 2 at 1.99 and 2 at 2.03 Å) [WO₆ octahedron, uneven bonds, angles 86 to 94°]", "O1": "2 W at 2.03 Å (180° apart) and 4 Ba at 3.19 Å", "O2": "2 W at 1.99 Å (169° apart) and 3 Ba (2 at 3.08 and 1 at 3.20 Å)", "O3": "1 W at 1.80 Å and 3 Ba (2 at 2.66 and 1 at 2.90 Å)"}, "shortest_distances_of_other_pairs_Å": {"Ba–W": 3.62, "Ba–Ba": 3.95, "W–W": 3.95}, "lowest_mixture_of_other_formulas": [{"formula": "Ba3W2O9", "space_group": "R-3c", "share_of_atoms": 0.778, "formation_energy_eV_per_atom": -2.919, "structure_is_from": "the Materials Project"}, {"formula": "WO3", "space_group": "Pbcn", "share_of_atoms": 0.222, "formation_energy_eV_per_atom": -2.313, "structure_is_from": "the Materials Project"}], "energy_above_that_mixture_meV_per_atom": 18}, "measured": ["Measured on BaWO4 (tetragonal, I41/a): density 6.35 g/cm³.", "Measured on BaWO4 (tetragonal, I41/a): density 6.4 g/cm³.", "Measured on BaWO4 (I41/a): formation enthalpy -402 kcal/mol (298 K).", "Measured on BaWO4 (I41/a): formation enthalpy -1703 kJ/mol (298 K).", "Measured on BaWO4 (I41/a): formation enthalpy -407.7 kcal/mol (298 K)."], "structure": {"cell": {"a": 3.955, "b": 14.457, "c": 5.939}, "sites": [["Ba", "4c", 0, 0.3605, 0.25], ["W", "4c", 0, 0.0953, 0.25], ["O", "4a", 0, 0, 0], ["O", "4c", 0, 0.5821, 0.25], ["O", "8f", 0, 0.1815, 0.0312]], "relaxed_in": "r²SCAN", "before_relaxation": {"source": "a calculated one from the Materials Project", "space_group": "Cmcm", "cell": {"a": 4.014, "b": 14.991, "c": 6.052}, "sites": [["Ba", "4c", 0, 0.3481, 0.25], ["W", "4c", 0, 0.0904, 0.25], ["O", "4a", 0, 0, 0], ["O", "4c", 0, 0.5795, 0.25], ["O", "8f", 0, 0.1776, 0.0338]]}}, "notes_on_the_results": {"notes": ["DFT reaches this structure both by itself and after a learned potential has taken the relaxation's first steps. No distortion of lower symmetry was looked for, except any that an order of spins or orbitals brings, so the crystal may be unstable against one.", "Through its 13 O, Ba shares faces with 4 Ba and 6 W, edges with 4 Ba and 1 W, and corners with 6 Ba. Through its 6 O, W shares faces with 6 Ba, an edge with 1 Ba, and corners with 4 W (W–O–W 169 to 180°).", "The crystal lies 109 meV per atom above another structure of this formula, one from the Materials Project in space group I4_1/a. That structure has a formation energy of −2.875 eV per atom and 16.9 Å³ per atom, and is listed with 12 atoms in its primitive cell. On its own mesh of k-points, that structure's gap is 5.3 eV in r²SCAN. The Materials Project or the COD lists a sample in that space group.", "No moments survive from a start with parallel spins.", "The band gap is indirect, from the zone-boundary point k = (0.5, 0.5, 0) to Γ. The least direct gap lies at Γ. Here k is in the reciprocal axes of the conventional cell."]}, "run_times": {"relaxation_and_ground_state": ["The learned potential PET-MAD, first guess at the structure, which DFT may not use (12 atoms): 15 s on 4 vCPUs (AMD EPYC).", "r²SCAN single point, 4 runs (12 atoms): from 7 s (48 k-points) to 15 s (240 k-points) on 4 vCPUs (AMD EPYC), summing to 44 s.", "r²SCAN relaxation, 2 runs (12 atoms, 7 steps): 12 s (36 k-points) and 15 s (48 k-points) on 4 vCPUs (AMD EPYC).", "r²SCAN single point with band energies, 3 runs (12 atoms, 48 k-points): from 8 s (bands at 11 k-points) to 22 s (bands at 102 k-points) on 4 vCPUs (AMD EPYC), summing to 41 s.", "r²SCAN+SOC single point with band energies (12 atoms, 48 k-points, bands at 10 k-points): 7 s on 16 vCPUs (AMD EPYC).", "Together these used 10 vCPU-minutes."]}}